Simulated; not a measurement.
{"formula": "Y2TiPt3Ge4", "space_group": "P-4m2", "property": "Bader charges", "method": {"name": "r²SCAN, with Bader's analysis of the density", "program": "our DFT code", "known_error": "In our tests on over 100 crystals, our DFT code's and VASP's mean charges of an element differed by 0.01 e in the median, and by about 0.3 e at most, in perchlorates, where our DFT code's match a calculation with all the electrons."}, "notes": ["Sites are numbered by element in the order of the structure's list, and are given only where an element's atoms differ by 0.05 e or more.", "A Bader charge is not an oxidation state: in a salt it's usually smaller, and in an alloy it also counts how the atoms share the space.", "Our own script averages the atoms' charges, and gives any maximum of the density on a bond between two like atoms of a non-metal or metalloid to those atoms.", "Electrons between the atoms, as in an electride, count as an atom's unless the density has a maximum there.", "The values leave out spin–orbit coupling."], "structure": {"cell": {"a": 4.123, "c": 10.929}, "sites": [["Y", "2g", 0, 0.5, 0.2528], ["Ti", "1a", 0, 0, 0], ["Pt", "1b", 0.5, 0.5, 0], ["Pt", "2g", 0, 0.5, 0.6323], ["Ge", "1c", 0.5, 0.5, 0.5], ["Ge", "1d", 0, 0, 0.5], ["Ge", "2g", 0, 0.5, 0.8576]], "relaxed_in": "r²SCAN", "starting_structure": "a calculated one from the Alexandria database"}, "values": {"mean_charges_e": {"Y": 1.81, "Ti": 1.34, "Pt": -1.46, "Ge": -0.15}, "charges_of_unlike_sites_e": {"Ge1": 0.35, "Ge2": 0.36, "Ge3": -0.65}, "mean_basin_volumes_Å3": {"Y": 15.7, "Ti": 11.2, "Pt": 24.4, "Ge": 17.5}}, "ground_state": {"method": "r²SCAN", "program": "our DFT code", "energy_above_hull_meV_per_atom": 102, "magnetic_order": "none"}, "run_times": {"this_property": ["Our DFT code, r²SCAN single point with Bader charges (10 atoms, 486 k-points): 57 s on 4 vCPUs (Intel Xeon)."]}}